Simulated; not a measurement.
{"formula": "NaBi2IrO6", "space_group": "P2_1/c", "property": "effective masses", "method": {"name": "r²SCAN without spin–orbit coupling or phonons, as the bare bands' conductivity masses, averaged over each edge's carriers at 300 K", "program": "The DFT code and BoltzTraP2 26.3.1", "known_error": "We have no test on magnets, whose masses depend strongly on the functional."}, "notes": ["A carrier's mass is the harmonic mean over directions.", "The distance to the next band is the least at one k-point, among the states within 0.1 eV of the edge.", "Spin–orbit coupling on its heavy atoms can change the masses markedly.", "The moments are held in their order, which a real crystal may have lost at 300 K. Another order, even of nearly the same energy, can halve or double a heavy mass.", "Coordinates of k are in the reciprocal axes of the conventional cell.", "The remaining notes are on the crystal's structure and ground state.", "With spin–orbit coupling a gap in r²SCAN is usually too narrow, so it needn't be nearer the real one than the gap without.", "The magnetic orders were compared without spin–orbit coupling, which is strong on Ir, and can change which is lowest.", "r²SCAN can choose the wrong magnetic order, or give one to a crystal that really has none."], "caution": "Some of these results are doubtful; see the notes after them.", "structure": {"cell": {"a": 5.5, "b": 6.154, "c": 9.792, "beta": 124.6}, "sites": [["Na", "2a", 0, 0, 0], ["Bi", "4e", 0.2214, 0.0676, 0.7227], ["Ir", "2d", 0.5, 0, 0.5], ["O", "4e", 0.1618, 0.1564, 0.4817], ["O", "4e", 0.2461, 0.7523, 0.416], ["O", "4e", 0.3933, 0.0758, 0.2734]], "relaxed_in": "r²SCAN", "starting_structure": "a calculated one from the Open Quantum Materials Database"}, "values": {"electron_mass_mₑ": 2.2, "electron_masses_by_direction_mₑ": {"at 4° from the normal to the bc plane": 1.6, "along b": 2.0, "at 4° from c": 4.1}, "electron_density_of_states_mass_mₑ": 3.3, "effective_density_of_conduction_states_at_300_K_per_cm3": 1.5e+20, "conduction_bottom_at": "zone-boundary point k = (0, 0.5, 0)", "distance_to_the_next_conduction_band_of_its_spin_eV": 0.02, "hole_mass_mₑ": 1.8, "hole_masses_by_direction_mₑ": {"at 4° from a": 0.97, "at 4° from the normal to the ab plane": 2.6, "along b": 3.8}, "hole_density_of_states_mass_mₑ": 3.9, "effective_density_of_valence_states_at_300_K_per_cm3": 1.9e+20, "valence_top_at": "near k = (0.28, 0.17, −0.21)", "distance_to_the_next_valence_band_of_its_spin_eV": 0.08}, "ground_state": {"method": "r²SCAN", "program": "dft", "energy_above_hull_meV_per_atom": 0, "magnetic_order": "antiferromagnetic"}, "notes_on_the_results": {"notes": ["The gap of these bands, 0.52 eV, is well under HSE06's, 1.42, but HSE06 can overstate the gaps of such compounds, so either may be the nearer.", "The real crystal may be a metal, without these band edges.", "The remaining notes are on the crystal's structure and ground state.", "Without a U, the gap in r²SCAN of a compound with moments on an open d shell can be several times too narrow."]}, "run_times": {"this_property": ["r²SCAN single point with band energies, 6 runs (20 atoms, 140 k-points, spin-polarised): from 29 s (bands at 1 k-point) to 98 s (bands at 320 k-points) on 16 vCPUs (Intel Xeon), summing to 6.7 min.", "BoltzTraP2, band interpolation and Boltzmann transport (20 atoms, 10 bands, 614 irreducible k-points): 9 s on 4 vCPUs (Intel Xeon).", "Together these used 1.8 vCPU-hours."]}}